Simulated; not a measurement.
{"formula": "MnMoF6", "space_group": "P-1", "property": "lattice thermal conductivity", "of": {"temperature_K": 300}, "method": {"name": "the phonons' Boltzmann equation with three-phonon, four-phonon and isotope scattering but none by spins, and wave-like tunnelling between branches, on forces from r²SCAN+U", "program": "The DFT code, phono3py 4.13 and FourPhonon 1.3, with our own scripts for the force constants", "known_error": "Our test against measurement left out runs that failed such a check."}, "notes": ["The crystal is taken as perfectly ordered, and any mixing of its elements on one kind of site, as in a solid solution, would usually lower the conductivity, and greatly if their masses differ widely.", "The forces are those of the antiferromagnetic state that was calculated, at 0 K. Heat that the spins carry is left out, and so is their scattering of phonons. That scattering would lower the lattice's part, above all where the spins are disordered. In our test at 300 K, MnF₂, MnO and MnTe, and NiO and Fe₂O₃ with a U, came out at 0.7 to 1.4 times their measured conductivities, but Cr₂O₃ at 3.4 times.", "An element's sites are numbered in the order in which the structure lists them.", "Wavevectors q are in the reciprocal axes of the conventional cell.", "The remaining notes are on the crystal's structure and ground state.", "The gap in r²SCAN+U may be too narrow, but a U on Mo or W can also open a gap in a crystal that is really a metal.", "r²SCAN+U can choose the wrong magnetic order, or give one to a crystal that really has none.", "With a U, an order of the d orbitals can distort a crystal far more than it really does."], "caution": "Some of these results are doubtful; see the notes after them.", "values": {"conductivity_W_per_m_K": null}, "structure": {"cell": {"a": 5.189, "b": 5.231, "c": 5.658, "alpha": 62.96, "beta": 62.72, "gamma": 60.74}, "sites": [["Mn", "1a", 0, 0, 0], ["Mo", "1h", 0.5, 0.5, 0.5], ["F", "2i", 0.1377, 0.7321, 0.7412], ["F", "2i", 0.2565, 0.614, 0.2659], ["F", "2i", 0.3822, 0.1266, 0.7461]], "relaxed_in": "r²SCAN+U (U = 1.7 eV on Mn and 2.7 eV on Mo)", "starting_structure": "a calculated one from the Open Quantum Materials Database"}, "ground_state": {"method": "r²SCAN+U", "program": "dft", "energy_above_hull_meV_per_atom": 0, "magnetic_order": "antiferromagnetic", "kind_of_order_is_decided_in_this_method": false}, "notes_on_the_results": {"notes": ["The conductivity isn't settled, since the fitted force constants miss the cubic forces by 28.4%, where the limit is 25%. That is a failure of the fit, which in a magnet or a metal can come of the electrons changing their state as the atoms move.", "The solution itself came to 3.06 W/(m K), as a mean over directions. That and the figures below may be far off, and count as no values. The force constants were fitted to the forces in 86 randomly displaced supercells, with Born charges found by perturbation theory with PBEsol+U, on the crystal as relaxed in that, with a U of 3.9 eV on Mn and 4.38 eV on Mo.", "By direction, the solution came to 2.71 W/(m K) along a, 2.94 along b and 3.24 along c, and its principal values are 2.55, 2.87 and 3.77. The lowest lies 22° from the normal to b and c.", "The heat capacity is 2.47 MJ/(m³ K). In displacements as large as classical thermal motion's, the cubic forces are 23% of the harmonic ones. The strongest bonds set that figure, which says little of a loosely held atom. Over all the modes, most of which carry little heat, the phonons' widths are on average 5.1% of their frequencies. Four-phonon collisions make 17% of the scattering of those that carry the heat.", "Half of the heat is carried by phonons below 55 cm⁻¹, and nine tenths below 228, in a spectrum that reaches 657. Half is carried by free paths of over 8.3 nm, in modes that hold 2.8% of the heat capacity. Half is carried by phonons that are faster than 2.7 km/s, and half by those that live longer than 3.0 ps. These medians follow whichever modes still carry the heat, so more scattering can raise them.", "By frequency, in steps of 50 cm⁻¹ from zero, the shares of the heat are 44, 36, 6, 4, 3, 3 and 2%, with 4% above 350. By branch, counted from the lowest at each wavevector, the first 6 carry 31, 29, 19, 1, 1 and 3%, and the other 18 together 16%.", "These are the 8 modes with the largest shares of the heat on this mesh of 1,331 wavevectors, each with its number of equivalent wavevectors, its frequency, speed and lifetime, and their joint share: branch 3 at q = (0, 0, 1/11), ×2, 25 cm⁻¹, 4.0 km/s, 25 ps, 1.5%; branch 3 at q = (1/11, 0, 0), ×2, 24 cm⁻¹, 4.2 km/s, 20 ps, 1.4%; branch 3 at q = (1/11, 1/11, 1/11), ×2, 24 cm⁻¹, 3.6 km/s, 19 ps, 1.0%; branch 2 at q = (0, 1/11, 0), ×2, 19 cm⁻¹, 4.0 km/s, 15 ps, 1.0%; branch 3 at q = (0, 1/11, 0), ×2, 23 cm⁻¹, 3.6 km/s, 18 ps, 0.9%; branch 1 at q = (1/11, 0, 0), ×2, 15 cm⁻¹, 3.4 km/s, 20 ps, 0.9%; branch 1 at q = (1/11, 1/11, 1/11), ×2, 18 cm⁻¹, 3.7 km/s, 16 ps, 0.8%; branch 2 at q = (0, 0, 1/11), ×2, 19 cm⁻¹, 3.4 km/s, 19 ps, 0.8%. The modes nearest Γ also stand for the longer waves that the mesh misses, so their shares, and those of the lowest frequencies, depend on the mesh. The four-phonon rates are sampled at random, so the lifetime and share of a mode that is scattered mostly that way can be far off.", "It would be 18% higher without four-phonon scattering, the same with one isotope of each element, and 1% lower by relaxation times, which treat every collision as resisting the flow. Tunnelling between modes gives 14% of it, or 0.43 W/(m K), which is left out of the shares of the heat above. Our own correction for the longest sound waves, which phono3py's mesh samples poorly, gives 7% of the conductivity. In grains of 100 nm, whose walls scatter every phonon, it is 2.70 W/(m K), or 88% as much. That includes 0.43 W/(m K) of tunnelling, which was calculated again with the walls' scattering added to the modes' widths. Of the heat in those grains, tunnelling aside, half is carried below 60 cm⁻¹ and nine tenths below 250, and the lowest three branches carry 76%. With tunnelling, the conductivity within such a grain is 2.39 W/(m K) along a, 2.60 along b and 2.84 along c. Tunnelling isn't calculated again for the mean values without four-phonon scattering and with one isotope of each element, but is held at 0.43 W/(m K).", "By the fitted force constants, the lowest optical mode at Γ is 101 cm⁻¹, with 100% of its kinetic energy on F (55% on F1 and 33% on F2); and the lowest mode of the waves that double the cell, at q = (1/2, 0, 1/2), is 39 cm⁻¹, with 39% of its kinetic energy on Mo, 34% on F (18% on F3 and 14% on F1) and 27% on Mn. Under 40 cm⁻¹ the fit can be off by tens of cm⁻¹, and can hide a weak instability. A mode can be low because its atoms are heavy, so these shares needn't show which atom is held most loosely.", "At 300 K its phonons are strongly damped. Heat then also shifts their frequencies, which is left out, and can change the value by a third or more.", "A separate calculation of its harmonic spectrum, by frozen waves, found no imaginary mode at its own wavevectors.", "The remaining notes are on the crystal's structure and ground state.", "The crystal's relaxation began in space group Fm-3m with 8 atoms in the primitive cell, and didn't keep that symmetry.", "The magnetic order is undecided, since the order that was lowest in rougher runs has no final run on this structure.", "The pattern of the opposed spins is in doubt, since the order that was lowest in rougher runs seems to lack a change of structure by which the ground state gained."]}, "run_times": {"this_property": ["Drawing of randomly displaced supercells: 2 s on 4 vCPUs (AMD EPYC).", "r²SCAN+U single point, 89 runs (spin-polarised): from 30 s (48 atoms, 12 k-points) to 8.1 min (80 atoms, 12 k-points) on 16 vCPUs (AMD EPYC), summing to 2.7 h.", "r²SCAN+U single point (64 atoms, 2×2×2 k-mesh, spin-polarised): 89 s on 32 vCPUs (AMD EPYC).", "PBEsol+U single point, 4 runs (16 atoms, spin-polarised): from 12 s (24 k-points, light settings) to 17 s (48 k-points) on 4 vCPUs (AMD EPYC), summing to 59 s.", "PBEsol+U single point (16 atoms, 168 k-points, spin-polarised): 17 s on 16 vCPUs (AMD EPYC).", "PBEsol+U search for the lowest filling of the orbitals, 2 runs (16 atoms, 12 k-points, spin-polarised, light settings): 8 to 39 s each on 4 vCPUs (AMD EPYC).", "PBEsol+U relaxation (16 atoms, 48 k-points, spin-polarised, 14 steps): 30 s on 16 vCPUs (AMD EPYC).", "PBEsol+U single point with band energies, 2 runs (16 atoms, 168 k-points, spin-polarised): 16 s (bands at 100 k-points) and 34 s (bands at 146 k-points) on 16 vCPUs (AMD EPYC).", "PBEsol+U DFPT permittivity and Born charges with their ground state (16 atoms, 64 k-points, further k-points of its own for the field's response, spin-polarised): 93 s on 16 vCPUs (AMD EPYC).", "phono3py and FourPhonon, phonon Boltzmann transport with three-phonon scattering and randomly sampled four-phonon processes, after a fit of force constants to given forces (8 atoms, 1,331 three-phonon q-points): 8.7 min on 16 vCPUs (AMD EPYC).", "Together these used 48 vCPU-hours."]}}